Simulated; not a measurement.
{"formula": "C6H24B2CrN2", "space_group": "C2/c", "property": "electric field gradients and quadrupole couplings", "method": {"name": "r²SCAN+rVV10", "program": "dft", "known_error": "In our tests on 74 crystals, none a known magnet or with a U, 83 quadrupole couplings lay typically 10% from the measured ones, but small ones can be far off, and in four salts with nearly degenerate d orbitals Fe's Mössbauer splittings were mostly 1.6 to 3 times too large."}, "notes": ["The gradients are for atoms at rest. Vzz is the tensor's principal value of largest size. A coupling is the size of eQVzz/h, for the isotope's tabulated quadrupole moment Q (Stone, IAEA, INDC(NDS)-0833, 2021). A site's number counts its element's sites in the structure's order.", "The gradients are those of the magnetic state, whose order, uneven filling of the orbitals or slight distortion can give a site a gradient or an asymmetry that the structure's symmetry forbids. Where it makes a site's atoms differ, the largest is given. An NQR line leaves out the hyperfine field of that order, which would split it.", "Our tests had no ²H, and no ¹⁴N in a molecule. Where water or a CH₃, NH₃ or NH₄ group turns, a measured coupling is an average, and can be far smaller.", "The remaining notes are on the crystal's structure and ground state.", "Without a U, the gap in r²SCAN+rVV10 of a compound with moments on an open d shell can be several times too narrow.", "r²SCAN+rVV10 can choose the wrong magnetic order, or give one to a crystal that really has none."], "structure": {"cell": {"a": 8.369, "b": 15.641, "c": 9.366, "beta": 115.78}, "sites": [["N", "8f", 0.1865, 0.1259, 0.2867], ["H", "8f", 0.0578, 0.3302, 0.5538], ["H", "8f", 0.0763, 0.4422, 0.5897], ["H", "8f", 0.1085, 0.2009, 0.43], ["H", "8f", 0.1024, 0.0393, 0.6179], ["H", "8f", 0.1035, 0.1443, 0.039], ["H", "8f", 0.1491, 0.1547, 0.7185], ["H", "8f", 0.1625, 0.2612, 0.2968], ["H", "8f", 0.148, 0.4297, 0.2365], ["H", "8f", 0.1663, 0.6038, 0.9673], ["H", "8f", 0.1838, 0.946, 0.3565], ["H", "8f", 0.1915, 0.3059, 0.8346], ["H", "8f", 0.2052, 0.4191, 0.8635], ["Cr", "4e", 0, 0.0251, 0.25], ["B", "8f", 0.1985, 0.081, 0.7372], ["C", "8f", 0.0963, 0.2031, 0.3091], ["C", "8f", 0.143, 0.3864, 0.5718], ["C", "8f", 0.2251, 0.1373, 0.1479]], "relaxed_in": "r²SCAN+rVV10", "starting_structure": "a measured one from the Crystallography Open Database"}, "values": {"sites": {"N": {"Vzz_1e21_V_per_m2": -7.32, "asymmetry": 0.06, "isotope": "14N", "quadrupole_coupling_size_MHz": 3.62, "highest_NQR_line_MHz": 2.77}, "H1": {"Vzz_1e21_V_per_m2": 2.68, "asymmetry": 0.06, "isotope": "2H", "quadrupole_coupling_size_MHz": 0.185, "highest_NQR_line_MHz": 0.142}, "H2": {"Vzz_1e21_V_per_m2": 2.76, "asymmetry": 0.06, "isotope": "2H", "quadrupole_coupling_size_MHz": 0.191, "highest_NQR_line_MHz": 0.146}, "H3": {"Vzz_1e21_V_per_m2": 2.67, "asymmetry": 0.06, "isotope": "2H", "quadrupole_coupling_size_MHz": 0.184, "highest_NQR_line_MHz": 0.141}, "H4": {"Vzz_1e21_V_per_m2": 1.6, "asymmetry": 0.22, "isotope": "2H", "quadrupole_coupling_size_MHz": 0.11, "highest_NQR_line_MHz": 0.089}, "H5": {"Vzz_1e21_V_per_m2": 2.71, "asymmetry": 0.07, "isotope": "2H", "quadrupole_coupling_size_MHz": 0.187, "highest_NQR_line_MHz": 0.144}, "H6": {"Vzz_1e21_V_per_m2": 1.91, "asymmetry": 0.01, "isotope": "2H", "quadrupole_coupling_size_MHz": 0.132, "highest_NQR_line_MHz": 0.099}, "H7": {"Vzz_1e21_V_per_m2": 2.54, "asymmetry": 0.05, "isotope": "2H", "quadrupole_coupling_size_MHz": 0.175, "highest_NQR_line_MHz": 0.134}, "H8": {"Vzz_1e21_V_per_m2": 1.89, "asymmetry": 0.02, "isotope": "2H", "quadrupole_coupling_size_MHz": 0.13, "highest_NQR_line_MHz": 0.099}, "H9": {"Vzz_1e21_V_per_m2": 2.67, "asymmetry": 0.07, "isotope": "2H", "quadrupole_coupling_size_MHz": 0.185, "highest_NQR_line_MHz": 0.141}, "H10": {"Vzz_1e21_V_per_m2": 1.5, "asymmetry": 0.41, "isotope": "2H", "quadrupole_coupling_size_MHz": 0.104, "highest_NQR_line_MHz": 0.088}, "H11": {"Vzz_1e21_V_per_m2": 2.65, "asymmetry": 0.08, "isotope": "2H", "quadrupole_coupling_size_MHz": 0.183, "highest_NQR_line_MHz": 0.141}, "H12": {"Vzz_1e21_V_per_m2": 2.76, "asymmetry": 0.06, "isotope": "2H", "quadrupole_coupling_size_MHz": 0.191, "highest_NQR_line_MHz": 0.146}, "Cr": {"Vzz_1e21_V_per_m2": 1.94, "asymmetry": 0.55, "isotope": "53Cr", "quadrupole_coupling_size_MHz": 7.03, "highest_NQR_line_MHz": 3.69}, "B": {"Vzz_1e21_V_per_m2": -0.81, "asymmetry": 0.71, "Vzz_axis": "at 31° to the line to its nearest atom, an H", "isotope": "11B", "quadrupole_coupling_size_MHz": 0.791, "highest_NQR_line_MHz": 0.428}, "C1": {"Vzz_1e21_V_per_m2": 2.86, "asymmetry": 0.27}, "C2": {"Vzz_1e21_V_per_m2": 3.17, "asymmetry": 0.21}, "C3": {"Vzz_1e21_V_per_m2": 3.16, "asymmetry": 0.1}}}, "ground_state": {"method": "r²SCAN+rVV10", "program": "dft", "energy_above_hull_meV_per_atom": 243, "magnetic_order": "antiferromagnetic"}, "notes_on_the_results": {"notes": ["By Löwdin's projections, B's p orbital along the axis of Vzz holds 1.01 electrons, and the two across it 0.90 each on average. These counts move charge from anions to cations, so they compare only between sites with like neighbours, and to about 0.03 electron. In our tests an imbalance of under 0.2 electron followed the gradient poorly.", "The remaining notes are on the crystal's structure and ground state.", "Its volume ends 6% smaller than in the measured structure from which it began. The calculation leaves out thermal and zero-point expansion."]}, "run_times": {"this_property": ["r²SCAN+rVV10 single point with electric field gradients (70 atoms, 80 k-points, spin-polarised): 64 s on 16 vCPUs (AMD EPYC).", "r²SCAN+rVV10 single point (70 atoms, 80 k-points, spin-polarised): 80 s on 16 vCPUs (AMD EPYC).", "Together these used 38 vCPU-minutes."]}}